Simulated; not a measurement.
{"formula": "Ba2Au3In6", "space_group": "P-62m", "property": "optical response and colour of a metal", "method": {"name": "r²SCAN", "program": "dft", "known_error": "In our tests on 21 metals, its reflectance near 633 nm missed the measured one by 4 percentage points in the median, but by 19 to 28 in copper, TiN and AuAl₂, and in an earlier test by 38 in VN."}, "notes": ["The spectrum is that of independent particles, without local fields or spin–orbit coupling. The free electrons' damping isn't calculated, but taken as 0.1 eV. The transitions between bands are smeared by 0.1 eV, and their lifetimes, which would smooth peaks and dips, are left out.", "A reflectance is a flat surface's at normal incidence, and the colour is that of its mirror reflection in daylight. They and ε are means over polarisations. The film is free-standing and has that mean ε, and the sunlight is AM1.5G. The sphere is far smaller than the wavelength, and a value for a range is a mean over photon energy. The dip is the lowest clear local minimum from 390 to 750 nm, and its place is only rough.", "r²SCAN puts the filled d bands of Au too high, so any transitions from them begin too low, in a true metal by some tenths of an eV.", "The lowest plasmon is taken as the first energy at which ε₁ rises through zero with an ε₂ under 2, or under 5 if that zero is sharp. The strongest peak of energy loss can lie far higher. Over 8 eV ε₁ often grazes zero, so the plasmon can be many eV wide, and another zero could have counted. Its energy hasn't been tested against measurement."], "structure": {"cell": {"a": 8.641, "c": 4.651}, "sites": [["Ba", "2c", "1/3", "2/3", 0], ["Au", "3g", 0.3709, 0, 0.5], ["In", "3f", 0.1972, 0, 0], ["In", "3g", 0.6939, 0, 0.5]], "relaxed_in": "r²SCAN", "starting_structure": "a calculated one from the Alexandria database"}, "values": {"unscreened_plasma_energy_of_free_electrons_eV": 3.46, "least_unscreened_plasma_energy_over_polarisations_eV": 2.98, "polarisation_of_plasmon_and_onset": "along c", "lowest_plasmon_eV": 10.31, "interband_onset_eV": null, "reflectance_percent": {"450 nm": 56, "550 nm": 55, "633 nm": 57, "650 nm": 59}, "permittivity_at_633_nm": {"ε1": -4.5, "ε2": 17}, "dip_in_reflectance": {"wavelength_nm": 390, "reflectance_percent": 54}, "interband_ε2": {"0.5 eV": 67, "0.75 eV": 65, "1 eV": 48, "1.25 eV": 26, "1.5 eV": 20, "2 eV": 17, "3 eV": 12, "5 eV": 4.6}, "plasmonic_quality_−ε1/ε2_at_633_nm": 0.27, "colour_CIELAB": {"L*": 79, "a*": 0, "b*": -1, "C*": 1}, "sunlight_absorbed_by_an_opaque_piece_percent": 37, "daylight_through_a_10_nm_film_percent": 26, "width_of_hyperbolic_range_eV": 0.0, "absorption_of_a_small_sphere_in_water_um2_per_um3": {"400 to 700 nm": 18, "700 to 1350 nm": 5.2}, "mean_interband_ε2_from_800_to_2500_nm": 44}, "ground_state": {"method": "r²SCAN", "program": "dft", "energy_above_hull_meV_per_atom": 39, "magnetic_order": "none"}, "notes_on_the_results": {"notes": ["The free electrons' plasma energy is 3.46 eV (3.0 across c and 4.2 along c). The plasmon is given for light polarised along c, where the crystal conducts best. With the transitions between bands, the lowest plasmon lies at 10.31 eV, where that polarisation's ε₁ rises through zero and ε₂, with the free electrons' part, is 0.90.", "For light polarised along c, the ε₂ of the transitions between bands is already over 1 at 0.3 eV, the lowest energy that is looked at, so no onset is given. A clear window, in which it stays under 1 just above the plasmon, is looked for only where the plasmon lies under 5 eV.", "The absorption of a small sphere of it in water has no strong, clear peak between 0.5 and 5 eV, but rises to 108 μm² per μm³ by 5 eV. The sphere's plasmon needs ε₁ near −3.5 and a small ε₂."]}, "run_times": {"this_property": ["r²SCAN single point with independent-particle optics (11 atoms, 250 k-points, 172 bands, k·p interpolation between the k-points): 2.3 min on 4 vCPUs (AMD EPYC)."]}}